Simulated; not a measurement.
{"formula": "Sr2InAlS5", "space_group": "Cmc2_1", "property": "orbital make-up of the electronic states", "method": {"name": "r²SCAN, with Löwdin's projections of the states", "program": "our DFT code", "known_error": "In our tests on 61 crystals, our DFT code and VASP agreed within 0.05 eV on a centre and 1 point on a share nine times in ten, but another choice of orbitals often changes a share by 10 to 60% of itself, and typically moves a centre by 0.1 eV, or by 0.3 for an early metal's d and 0.7 for a metal's p."}, "notes": ["Our DFT code projects the states on free atoms' orbitals, made orthogonal by Löwdin's method, and our own script averages over energy, so counts and shares are approximate.", "A shell's centre is the mean energy of the middle 80% of its filled states, over all its element's atoms, and its marks are the means around their 10% and 90% points. Its count includes its share of the bonds, so a formally empty shell has one too.", "Energies are from the valence-band top, and states are counted down to −17 eV. A shell may have gaps between its marks, so its centre is a mean and needn't be a level. Weight in a distant band can pull a mark far out, and the centre too.", "The shares of the highest filled and the lowest empty state are means over any states that are degenerate with them. Those within 0.3 eV can differ, since a flatter band nearby can outweigh that state.", "The rest of the states lies in shells that aren't named, such as most elements' outer s, or in no orbital, as between the atoms. Most metals' empty p shells aren't projected on, so their neighbours' counts and shares take in part of that weight.", "The empty d shell of Sr is projected on for the shares, and not for the counts.", "The d shell of Sr is wide enough to take in part of the neighbours' states, so its weight in the filled states can be too high.", "These states are calculated without spin–orbit coupling, which would split In 5p.", "The remaining notes are on the crystal's structure and ground state.", "The gap in r²SCAN is typically 20 to 30% too narrow, by our tests."], "structure": {"cell": {"a": 3.877, "b": 17.774, "c": 12.196}, "sites": [["Sr", "4a", 0, 0.1128, 0], ["Sr", "4a", 0, 0.1242, 0.3657], ["In", "4a", 0, 0.2164, 0.6502], ["Al", "4a", 0, 0.4386, 0.2406], ["S", "4a", 0, 0.0476, 0.6396], ["S", "4a", 0, 0.2865, 0.0078], ["S", "4a", 0, 0.3161, 0.2968], ["S", "4a", 0, 0.3557, 0.6791], ["S", "4a", 0, 0.4984, 0.3992]], "relaxed_in": "r²SCAN", "starting_structure": "a calculated one from the Alexandria database"}, "values": {"filled_shells": {"In 5s": {"electrons_per_atom": 0.9, "centre_eV": -5.58, "lower_mark_eV": -12.0, "upper_mark_eV": -3.6}, "In 5p": {"electrons_per_atom": 1.6, "centre_eV": null, "lower_mark_eV": null, "upper_mark_eV": -1.4}, "Al 3p": {"electrons_per_atom": 1.6, "centre_eV": null, "lower_mark_eV": null, "upper_mark_eV": -1.8}, "S 3p": {"electrons_per_atom": 5.0, "centre_eV": -1.62, "lower_mark_eV": -4.0, "upper_mark_eV": -0.4}}, "shares_within_0.3_eV_of_the_valence_band_top_percent": {"S 3p": 93, "Sr 4d": 4, "the rest": 2}, "shares_within_0.3_eV_of_the_conduction_band_bottom_percent": {"In 5s": 42, "S 3p": 26, "Sr 4d": 13, "In 5p": 3, "Al 3p": 2, "the rest": 14}, "shares_of_the_highest_filled_state_percent": {"S 3p": 95, "Sr 4d": 3, "the rest": 2}, "shares_of_the_lowest_empty_state_percent": {"In 5s": 39, "S 3p": 18, "Sr 4d": 14, "In 5p": 2, "Al 3p": 1, "the rest": 26}}, "ground_state": {"method": "r²SCAN", "program": "our DFT code", "energy_above_hull_meV_per_atom": 23, "magnetic_order": "none"}, "notes_on_the_results": {"notes": ["Part of In 5p lies far down, among the s bands, which pull its lower mark down to −12.2 eV, and can pull its centre too, which comes out at −5.58 eV, so neither is given as a value.", "Part of Al 3p lies far down, among the s bands, which pull its lower mark down to −12.2 eV, and can pull its centre too, which comes out at −6.22 eV, so neither is given as a value."]}, "run_times": {"this_property": ["Our DFT code, r²SCAN single point with density of states, 2 runs (18 atoms, 147 k-points, 1,125-point k-mesh for the density of states): 1.8 to 1.9 min each on 16 vCPUs (AMD EPYC).", "Of these, the runs added for the analysis of the shells (methods run: r²SCAN) used 28 vCPU-minutes.", "Of these, the runs added for the analysis of the band edges (methods run: r²SCAN) used 31 vCPU-minutes.", "A calculation may also rest on runs that weren't added for it."]}}